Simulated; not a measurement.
{"formula": "MgZnSe2", "space_group": "P-4m2", "property": "a dopant's or impurity's charge states, levels and formation energy", "of": {"defect": "Pd on Zn's site"}, "series": ["Guests on Zn's site in MgZnSe2 (P-4m2)", "Pd on Zn's site in different crystals"], "results": {"r²SCAN+rVV10": {"method": {"name": "r²SCAN+rVV10 supercell at one k-point, searched from several starting structures in PBEsol, corrected for its size, and set against HSE06's band edges, with the energies of the states that are stable or nearly so from a larger supercell of 96 atoms", "program": "VASP 6.6.1 for the supercells and the alignment of the band edges, and our DFT code for the host's permittivities, gap in HSE06 and competing phases, with our own scripts for the search, the relaxations and the size correction", "known_error": "As it's run here, against 33 measured levels of 4d and 5d metals on a site (21 in Si or Ge), this method was 0.18 eV off on average, or 14% of the gap (35% at worst), and mostly too high, where guessing mid-gap is 26% off. Any that it didn't find in the gap (5) count as at its edge. That passed our mark. The tests of the method as it's run here weren't blind: the calculation, and our rules for which values count, were refined after results on those cases had been seen, though nothing was fitted to them. Formation energies were checked only for 8 interstitial 3d metals in Si, and were 0.43 eV (16%) from measured ones on average, and mostly too low.", "formation_energies": "They are VASP's, all raised by 0.01 eV, which is our DFT code's difference from it on single points at a charge of 0, each with its own elements. That is because VASP's PAW files here are lighter."}, "values": {"host_band_gap_in_HSE06_eV": 2.94, "stable_charges": [1, 0, -1, -2], "transition_levels": [{"charges": "+1/0", "above_valence_band_eV": 0.62, "below_conduction_band_eV": 2.32}, {"charges": "0/-1", "above_valence_band_eV": 1.69, "below_conduction_band_eV": 1.26}, {"charges": "-1/-2", "above_valence_band_eV": 2.75, "below_conduction_band_eV": 0.19}], "formation_energy_with_fermi_level_at_valence_band_top_eV": {"+3": 1.8, "+2": 1.2, "+1": 1.07, "0": 1.69, "-1": 3.38, "-2": 6.13}, "formation_energy_with_fermi_level_in_mid_gap_eV": 1.69, "growth_for_these_energies": {"favours_the_defect": "most", "chemical_potentials_from_elements_at_0_K_eV": {"Pd": -0.26, "Zn": -1.15}, "in_equilibrium_with": ["the phases into which the crystal would decompose, in its place", "solid PdSe from the Materials Project", "solid ZnSe from the Materials Project"]}, "unpaired_electrons": {"+1": 3, "0": 2, "-1": 1, "-2": 0}, "capture_of_a_carrier": {"charge_before": -1, "captures": "hole", "zero_phonon_line_eV": 1.69, "relaxation_energy_eV": 0.3, "mean_phonon_energy_meV": 26, "huang_rhys_factor": 11.6, "classical_barrier_to_nonradiative_capture_eV": 1.57, "emission_peak_if_radiative_eV": 1.38, "emission_width_at_300_K_eV": 0.31}}, "bader_charges": {"method": "Bader's partition of r²SCAN+rVV10's density in our DFT code, on VASP's structures and spins, in units of e. They are usually much smaller than formal charges.", "by_the_cell's_charge": {"+1": {"guest": 0.37, "atom_that_it_replaces": 0.85, "nearest_neighbours": [{"element": "Se", "count": 4, "mean_charge": -1.0, "in_the_perfect_crystal": -1.25}]}, "0": {"guest": 0.31, "atom_that_it_replaces": 0.85, "nearest_neighbours": [{"element": "Se", "count": 4, "mean_charge": -1.12, "in_the_perfect_crystal": -1.25}]}, "−1": {"guest": 0.13, "atom_that_it_replaces": 0.85, "nearest_neighbours": [{"element": "Se", "count": 4, "mean_charge": -1.23, "in_the_perfect_crystal": -1.25}]}, "−2": {"guest": -0.31, "atom_that_it_replaces": 0.85, "nearest_neighbours": [{"element": "Se", "count": 3, "mean_charge": -1.27, "in_the_perfect_crystal": -1.25}]}}}, "second_code": {"method": "Our DFT code repeated the stable states in r²SCAN+rVV10 as single points on VASP's structures and spins, with its own PAW files and its own energies of the elements. It then searched each for a lower electronic state, with the spin free and the atoms held. The structures, the band edges, any change in a larger supercell and any hydrogen-like estimate are taken from the first calculation, so those aren't checked.", "levels_above_valence_band": {"(+1/0)": {"VASP_eV": 0.62, "dft_eV": 0.61, "difference_as_percent_of_the_gap": -0.2}, "(0/−1)": {"VASP_eV": 1.69, "dft_eV": 1.68, "difference_as_percent_of_the_gap": -0.2}, "(−1/−2)": {"VASP_eV": 2.75, "dft_eV": 2.77, "difference_as_percent_of_the_gap": 0.4}}, "formation_energy_from_the_elements_in_mid_gap": {"VASP_eV": 2.58, "dft_eV": 2.59, "difference_as_percent": 0.4}, "search_by_charge": {"+1": "It found no state more than 0.05 eV lower.", "0": "It found no state more than 0.05 eV lower.", "−1": "It found no state more than 0.05 eV lower.", "−2": "It found no state more than 0.05 eV lower."}}, "g0w0": {"method": "Our DFT code ran G₀W₀ from r²SCAN, without spin–orbit coupling, on the host's own cell, with a k-mesh of 4×4×3, and on the defect's closed shells, with the supercell's 48 sites and one k-point. A closed shell's quasiparticle gives the level with the atoms held, and our own code corrects that for the cell's size, taking its charge as a point. VASP's energy of the relaxation that follows is added where an electron leaves, and subtracted where one arrives. A level that takes several electrons at once is the mean of its steps. These levels weren't converged in the cell's size or checked against measurements, and a d or f level can depend strongly on the functional from which G₀W₀ starts.", "host's_gap_eV": 3.52, "levels": {"(−1/−2)": {"r²SCAN+rVV10's_level_as_percent_of_HSE06's_gap": 94, "G₀W₀'s_level_above_its_valence_band_eV": 3.23, "as_percent_of_its_gap": 92, "steps": [{"from_charge": -2, "to_charge": -1, "G₀W₀'s_level_with_the_atoms_held_eV": 2.83, "r²SCAN+rVV10's_relaxation_energy_eV": 0.44, "change_in_a_larger_supercell_eV": -0.04}]}}}}, "HSE06": {"method": {"name": "HSE06 supercell at one k-point, with the atoms relaxed from where r²SCAN+rVV10 left them after a search in PBEsol, and corrected for its size, with r²SCAN+rVV10's changes of energy in a larger supercell of 96 atoms", "program": "Our DFT code, after the semilocal runs in VASP 6.6.1, with our own scripts for the search, the relaxations and the size correction", "known_error": "As it's run here, against 33 measured levels of 4d and 5d metals on a site (21 in Si or Ge), this method was 0.12 eV off on average, or 10% of the gap (32% at worst), and mostly too high, where guessing mid-gap is 26% off. Any that it didn't find in the gap (6) count as at its edge. That passed our mark. The tests of the method as it's run here weren't blind: the calculation, and our rules for which values count, were refined after results on those cases had been seen, though nothing was fitted to them."}, "values": {"host_band_gap_eV": 2.94, "stable_charges": [1, 0, -1, -2], "transition_levels": [{"charges": "+1/0", "above_valence_band_eV": 0.43, "below_conduction_band_eV": 2.51}, {"charges": "0/-1", "above_valence_band_eV": 1.55, "below_conduction_band_eV": 1.39}, {"charges": "-1/-2", "above_valence_band_eV": 2.9, "below_conduction_band_eV": 0.05}], "capture_of_a_carrier": {"charge_before": -1, "captures": "hole", "zero_phonon_line_eV": 1.55, "relaxation_energy_eV": 0.34, "mean_phonon_energy_meV": 27, "huang_rhys_factor": 12.4, "classical_barrier_to_nonradiative_capture_eV": 1.09, "emission_peak_if_radiative_eV": 1.22, "emission_width_at_300_K_eV": 0.32}}}, "DD-RSH-CAM": {"method": {"name": "DD-RSH-CAM supercell at one k-point, with the atoms relaxed from where r²SCAN+rVV10 left them after a search in PBEsol, and corrected for its size, with r²SCAN+rVV10's changes of energy in a larger supercell of 96 atoms", "program": "Our DFT code, after the semilocal runs in VASP 6.6.1, with our own scripts for the search, the relaxations and the size correction", "known_error": "As it's run here, against 31 measured levels of 4d and 5d metals on a site (21 in Si or Ge), this method was 0.17 eV off on average, or 13% of the gap (32% at worst), and mostly too high, where guessing mid-gap is 25% off. Any that it didn't find in the gap (6) count as at its edge. That passed our mark. It gave no value for 2 more. The tests of the method as it's run here weren't blind: the calculation, and our rules for which values count, were refined after results on those cases had been seen, though nothing was fitted to them."}, "values": {"host_band_gap_eV": 3.75, "stable_charges": [1, 0, -1, -2], "transition_levels": [{"charges": "+1/0", "above_valence_band_eV": 0.62, "below_conduction_band_eV": 3.13}, {"charges": "0/-1", "above_valence_band_eV": 1.91, "below_conduction_band_eV": 1.84}, {"charges": "-1/-2", "above_valence_band_eV": 3.65, "below_conduction_band_eV": 0.1}], "capture_of_a_carrier": {"charge_before": -1, "captures": "hole", "zero_phonon_line_eV": 1.91, "relaxation_energy_eV": 0.36, "mean_phonon_energy_meV": 28, "huang_rhys_factor": 12.9, "classical_barrier_to_nonradiative_capture_eV": 1.64, "emission_peak_if_radiative_eV": 1.55, "emission_width_at_300_K_eV": 0.34}}}}, "agreement": "The functionals r²SCAN+rVV10, HSE06 and DD-RSH-CAM agree that this defect can turn positive (a donor level) or negative (an acceptor level), and that it is stable at a charge of +1, 0, −1 and −2. A level counts here however deep it is, and needn't dope the crystal. Of the levels that can be compared, (+1/0) differs most: r²SCAN+rVV10, HSE06 and DD-RSH-CAM put it 21%, 15% and 17% of the way up their gaps, and differ by 6% of the gap. These results aren't independent: the hybrids start from r²SCAN+rVV10's structures and spins, or from each other's, and try no other charge, and r²SCAN+rVV10 takes HSE06's band edges.", "formation_energy_from_the_elements_in_mid_gap": {"about": "The guest comes from its element at 0 K, and any atom that it replaces returns to its own, so no compound limits their chemical potentials. The Fermi level is in the middle of HSE06's gap, and each method has its own lowest charge there. The elements have r²SCAN's structures and magnetic orders in each method, but for weak moments and moves worth under 0.05 eV, and any change that r²SCAN found in a larger supercell is added in each. Unless it's noted otherwise, the r²SCAN and rev-vdW-DF2 values are VASP's, shifted by our DFT code's difference from it on single points in r²SCAN. The HSE06 value comes from the same code and supercells as its levels, with no dispersion forces. The rev-vdW-DF2 value comes from single points in VASP on r²SCAN's structures and spins, at each charge within 0.5 eV of the lowest in r²SCAN. HSE06's and rev-vdW-DF2's formation energies haven't been checked against measurements. HSE06's value rests on elemental Pd, and a hybrid is poorly suited to a metal with partly filled d bands.", "r²SCAN+rVV10": {"program": "VASP, shifted towards our DFT code", "charge": 0, "energy_eV": 2.59}, "HSE06": {"program": "our DFT code", "charge": 0, "energy_eV": 2.33, "by_charge_with_fermi_level_at_valence_band_top_eV": {"+1": 1.91, "0": 2.33, "−1": 3.89, "−2": 6.78}}, "rev-vdW-DF2": {"program": "VASP, shifted towards our DFT code", "charge": 0, "energy_eV": 2.55}, "agreement": {"on_the_sign": "they agree", "spread_eV": 0.26, "spread_as_percent_of_the_mean_size": 10}}, "explaining_quantities": {"about": "These are for the first supercell, and the charges that came out stable, except those whose energy is only an estimate. Each functional relaxes from the last one's structure, and stops once it's predicted to gain under 8 meV more (16 in r²SCAN, after its first step), so distances may be a few hundredths of an Å off its own minimum, or still the last one's. One k-point can split bonds that should be equal, by as much as 6% for a soft centre in a narrow gap, and so a splitting of that size doesn't show a real distortion. A guest's move off its site may be false too. Orbitals are Kohn–Sham ones at the supercell's one k-point, which misses the band edges, and count from that functional's own valence-band top with no correction for the cell's charge, so they aren't transition levels. The nearest atoms needn't all be bonded.", "host_band_edges_on_r²SCAN+rVV10's_structure_with_the_mean_potentials_aligned": {"r²SCAN+rVV10": {"valence_band_top_eV": 0.0, "conduction_band_bottom_eV": 2.42}, "HSE06": {"valence_band_top_eV": -0.35, "conduction_band_bottom_eV": 2.6}}, "host_static_permittivity_in_r²SCAN_principal_values": [7.8, 8.1, 8.1], "r²SCAN+rVV10": {"moments_and_shares": "within VASP's atomic spheres", "nearest_atoms_of_the_replaced_atom_Å": {"Se": [2.47, 2.47, 2.47, 2.47]}, "by_charge": {"+1": {"nearest_atoms_Å": {"Se": [2.5, 2.5, 2.5, 2.5]}, "guest_off_its_site_Å": 0.01, "largest_move_of_a_host_atom_Å": 0.1, "the_cell's_moment_μB": 3, "moment_on_the_guest_μB": 1.1, "highest_filled_orbital": {"eV": -0.09, "percent_on_the_guest": 24}, "lowest_empty_orbital": {"eV": 0.54, "percent_on_the_guest": 49}}, "0": {"nearest_atoms_Å": {"Se": [2.51, 2.52, 2.56, 2.56]}, "guest_off_its_site_Å": 0.26, "largest_move_of_a_host_atom_Å": 0.23, "the_cell's_moment_μB": 2, "moment_on_the_guest_μB": 0.94, "highest_filled_orbital": {"eV": 0.44, "percent_on_the_guest": 48}, "lowest_empty_orbital": {"eV": 1.05, "percent_on_the_guest": 59}}, "-1": {"nearest_atoms_Å": {"Se": [2.48, 2.48, 2.65, 2.73]}, "guest_off_its_site_Å": 0.51, "largest_move_of_a_host_atom_Å": 0.28, "the_cell's_moment_μB": 1, "moment_on_the_guest_μB": 0.58, "highest_filled_orbital": {"eV": 1.35, "percent_on_the_guest": 69}, "lowest_empty_orbital": {"eV": 1.83, "percent_on_the_guest": 71}}, "-2": {"nearest_atoms_Å": {"Se": [2.45, 2.45, 2.85], "Mg": [3.07]}, "guest_off_its_site_Å": 1.03, "largest_move_of_a_host_atom_Å": 0.39, "the_cell's_moment_μB": 0, "highest_filled_orbital": {"eV": 1.84, "percent_on_the_guest": 72}, "lowest_empty_orbital": {"eV": 3.49, "percent_on_the_guest": 3}}}}, "HSE06": {"moments_and_shares": "Hirshfeld's and Voronoi's, in our DFT code", "nearest_atoms_of_the_replaced_atom_Å": {"Se": [2.47, 2.47, 2.47, 2.47]}, "by_charge": {"+1": {"nearest_atoms_Å": {"Se": [2.47, 2.47, 2.47, 2.47]}, "guest_off_its_site_Å": 0.01, "largest_move_of_a_host_atom_Å": 0.09, "the_cell's_moment_μB": 3, "moment_on_the_guest_μB": 1.17, "highest_filled_orbital": {"eV": -0.18, "percent_on_the_guest": 12}, "lowest_empty_orbital": {"eV": 1.09, "percent_on_the_guest": 37}}, "0": {"nearest_atoms_Å": {"Se": [2.49, 2.5, 2.53, 2.53]}, "guest_off_its_site_Å": 0.25, "largest_move_of_a_host_atom_Å": 0.2, "the_cell's_moment_μB": 2, "moment_on_the_guest_μB": 1.02, "highest_filled_orbital": {"eV": 0.29, "percent_on_the_guest": 25}, "lowest_empty_orbital": {"eV": 1.72, "percent_on_the_guest": 48}}, "-1": {"nearest_atoms_Å": {"Se": [2.47, 2.47, 2.63, 2.72]}, "guest_off_its_site_Å": 0.49, "largest_move_of_a_host_atom_Å": 0.26, "the_cell's_moment_μB": 1, "moment_on_the_guest_μB": 0.65, "highest_filled_orbital": {"eV": 1.07, "percent_on_the_guest": 44}, "lowest_empty_orbital": {"eV": 2.73, "percent_on_the_guest": 58}}, "-2": {"nearest_atoms_Å": {"Se": [2.43, 2.44, 2.87], "Mg": [3.07]}, "guest_off_its_site_Å": 1.05, "largest_move_of_a_host_atom_Å": 0.38, "the_cell's_moment_μB": 0, "highest_filled_orbital": {"eV": 1.79, "percent_on_the_guest": 52}, "lowest_empty_orbital": {"eV": 4.07, "percent_on_the_guest": 2}}}}, "DD-RSH-CAM": {"moments_and_shares": "Hirshfeld's and Voronoi's, in our DFT code", "nearest_atoms_of_the_replaced_atom_Å": {"Se": [2.48, 2.48, 2.48, 2.48]}, "by_charge": {"+1": {"nearest_atoms_Å": {"Se": [2.46, 2.46, 2.46, 2.46]}, "guest_off_its_site_Å": 0.01, "largest_move_of_a_host_atom_Å": 0.08, "the_cell's_moment_μB": 3, "moment_on_the_guest_μB": 1.26, "highest_filled_orbital": {"eV": -0.28, "percent_on_the_guest": 6}, "lowest_empty_orbital": {"eV": 1.83, "percent_on_the_guest": 38}}, "0": {"nearest_atoms_Å": {"Se": [2.5, 2.51, 2.52, 2.53]}, "guest_off_its_site_Å": 0.24, "largest_move_of_a_host_atom_Å": 0.2, "the_cell's_moment_μB": 2, "moment_on_the_guest_μB": 1.18, "highest_filled_orbital": {"eV": 0.15, "percent_on_the_guest": 17}, "lowest_empty_orbital": {"eV": 2.68, "percent_on_the_guest": 54}}, "-1": {"nearest_atoms_Å": {"Se": [2.5, 2.5, 2.65, 2.73]}, "guest_off_its_site_Å": 0.46, "largest_move_of_a_host_atom_Å": 0.27, "the_cell's_moment_μB": 1, "moment_on_the_guest_μB": 0.76, "highest_filled_orbital": {"eV": 0.93, "percent_on_the_guest": 35}, "lowest_empty_orbital": {"eV": 4.06, "percent_on_the_guest": 60}}, "-2": {"nearest_atoms_Å": {"Se": [2.42, 2.43, 2.88], "Mg": [3.07]}, "guest_off_its_site_Å": 1.06, "largest_move_of_a_host_atom_Å": 0.37, "the_cell's_moment_μB": 0, "highest_filled_orbital": {"eV": 1.89, "percent_on_the_guest": 50}, "lowest_empty_orbital": {"eV": 4.9, "percent_on_the_guest": 2}}}}}, "structure": {"host": {"relaxed_in": "r²SCAN+rVV10", "relaxed_by": "our DFT code", "cell": {"a": 4.081, "c": 5.816}, "sites": [["Mg", "1a", 0, 0, 0], ["Zn", "1c", 0.5, 0.5, 0.5], ["Se", "2g", 0, 0.5, 0.2628]], "starting_structure": "an ordered model of a disordered alloy, made by putting other elements into a structure from the Materials Project or the Crystallography Open Database and relaxing it with the learned potential PET-OMat"}, "defect_in_r²SCAN+rVV10": {"supercell_vectors_Å": [[-4.081, -8.161, -5.816], [4.081, -8.161, 5.816], [-8.161, 4.081, 5.816]], "the_16_nearest_atoms_from_the_guest_by_charge_Å": {"+1": [["Se", 2.09, 0.01, -1.37], ["Se", -0.01, -2.1, 1.36], ["Se", -2.08, 0.01, -1.39], ["Se", 0.0, 2.1, 1.36], ["Mg", 2.07, -2.03, 2.9], ["Mg", 2.07, 2.03, 2.91], ["Mg", 2.04, -2.06, -2.92], ["Mg", -2.07, 2.03, 2.92], ["Mg", -2.02, -2.06, -2.94], ["Mg", -2.07, -2.04, 2.92], ["Mg", 2.04, 2.08, -2.92], ["Zn", -4.13, 0.01, 0.04], ["Mg", -2.02, 2.08, -2.94], ["Zn", 0.01, -4.14, -0.07], ["Zn", 4.15, 0.0, 0.05], ["Zn", 0.0, 4.15, -0.07]], "0": [["Se", 2.27, 0.01, -1.07], ["Se", -2.26, 0.01, -1.11], ["Se", -0.01, 2.02, 1.58], ["Se", 0.01, -2.02, 1.58], ["Mg", 2.06, -2.02, -2.59], ["Mg", 2.08, 2.04, -2.61], ["Mg", -2.05, 2.04, -2.64], ["Mg", -2.07, -2.03, -2.64], ["Zn", 0.02, -4.08, 0.23], ["Zn", -0.04, 4.09, 0.24], ["Mg", 2.04, 2.01, 3.12], ["Zn", -4.23, 0.0, 0.3], ["Mg", -2.04, 2.01, 3.13], ["Mg", 2.05, -2.02, 3.12], ["Mg", -2.03, -2.02, 3.13], ["Zn", 4.27, -0.01, 0.3]], "-1": [["Se", 2.32, -0.02, -0.88], ["Se", -2.31, -0.03, -0.9], ["Se", -0.02, 1.99, 1.75], ["Se", 0.0, -2.08, 1.77], ["Mg", -2.04, 1.99, -2.37], ["Mg", 2.06, 2.0, -2.35], ["Mg", 2.04, -2.06, -2.32], ["Mg", -2.08, -2.06, -2.36], ["Zn", -0.05, 4.06, 0.52], ["Zn", 0.01, -4.14, 0.54], ["Zn", -4.23, -0.05, 0.55], ["Zn", 4.27, -0.06, 0.54], ["Mg", 1.98, 1.98, 3.31], ["Mg", -2.0, 1.97, 3.32], ["Se", 0.02, 1.99, -3.9], ["Se", -0.01, -2.07, -3.87]], "-2": [["Se", 2.39, -0.28, -0.46], ["Se", -2.39, -0.32, -0.46], ["Se", -0.05, 1.73, 2.26], ["Mg", 1.81, 1.7, -1.82], ["Mg", -1.89, 1.7, -1.8], ["Se", -0.01, -2.22, 2.27], ["Mg", 1.89, -2.24, -1.87], ["Mg", -2.07, -2.31, -1.89], ["Zn", -0.1, 3.8, 1.07], ["Se", -0.04, 1.82, -3.56], ["Se", -0.08, -2.31, -3.49], ["Se", 1.94, 3.82, -0.39], ["Zn", 4.2, -0.26, 1.08], ["Zn", -4.22, -0.26, 1.06], ["Se", -2.11, 3.84, -0.39], ["Zn", 0.0, -4.31, 1.1]]}}}, "notes": {"on all the methods": ["Charges from +4 to −2 were calculated, in a supercell of 48 atoms whose images lie 10.8 Å apart. There, at one mean-value k-point, away from Γ, VASP relaxed 68 defect structures with PBEsol, and then, with r²SCAN+rVV10, the best at each charge that the defect held. A relaxation stops, often at its first step in the second functional, once it is predicted to gain under 4 meV more in the first or 8 meV in the second (16 after its first step), and that gain is counted. One that runs out of steps may have up to 50 meV left. The size correction (after Kumagai and Oba) uses a static permittivity of 7.8 to 8.1 by axis. Of the structures in PBEsol, 36 began from random distortions, at charges of +2, +1, 0, −1 and −2. Where PBEsol left other forms near the best there, the lowest few were relaxed in r²SCAN+rVV10 too. Last, six in PBEsol began from the best structure of a nearby charge. That stage found no clearly lower state that is counted. Since the first supercell's size can decide between close structures, three more of them, at charges of 0 and −2, were relaxed in r²SCAN+rVV10 in a larger one too. No clearly lower state came of that.", "An electron that might trap itself beside it wasn't sought.", "Only the nearest neighbours are listed, so longer bonds may be left out.", "Every value leaves out spin–orbit coupling, which in r²SCAN+rVV10 narrows the host's gap by 0.12 eV (5%).", "The host was relaxed with its symmetry kept. On a coarser k-mesh that both codes took, VASP's gap with the supercell's PAW files differs from our DFT code's in HSE06 by −0.015 eV (−0.5%), and in DD-RSH-CAM by −0.023 eV (−0.6%).", "DD-RSH-CAM's share of exact exchange comes from the electronic permittivity in r²SCAN, and wasn't made self-consistent. Fitted to the screening in the random-phase approximation on r²SCAN's bands, its inverse range is 1.19 Å⁻¹.", "The search can still miss a lower structure. In 91 settled defects of a random sample, twelve further random starting structures at each charge that they held lowered the least energy at some Fermi level by over 0.1 eV in 11, in r²SCAN's first supercell. The median of those falls was 0.4 eV (17% of the gap), and the largest 1.9 eV. Counting unstable charges too, 27 of 424 states fell by over 0.1 eV. This record's values include no such further random structures.", "To scale any error here, 0.1 eV is 3.4% of this crystal's gap in HSE06. The tests and other runs of ours that the methods' notes cite mostly used earlier builds of the programs."], "on r²SCAN+rVV10": ["Aligned by the mean electrostatic potential, HSE06's valence-band top lies 0.35 eV below r²SCAN+rVV10's, and its conduction-band bottom 0.18 eV above r²SCAN+rVV10's, whose gap is 2.42 eV with the supercell's settings. Unless it is said below, a deep level stays put while those edges move, so its depth changes by that edge's shift.", "With r²SCAN+rVV10, VASP also relaxed the states that are stable or nearly so in a larger supercell, of 96 atoms whose images lie 14.2 Å apart, and corrected them likewise. That changed their energies by −0.08 eV at +2, +0.05 eV at +1, +0.01 eV at 0, −0.05 eV at −1 and −0.08 eV at −2. The results include those changes, while the structures and the relaxation that follows a capture are the first cell's. Any other charge takes the change of the nearest one that was repeated. Counting from the valence-band top, the first cell alone gave (+1/0) at 0.66 eV; (0/−1) at 1.74 eV; (−1/−2) at 2.79 eV.", "At a charge of 0, with two unpaired electrons and 61% of the atoms' spin on one Pd, it has 4 Se at 2.51 to 2.56 Å, where Zn had 4 Se at 2.46 Å, and lies 0.3 Å off the site. At a charge of −1, with one unpaired electron and 74% of the atoms' spin on one Pd, it has 4 Se at 2.48 to 2.73 Å, where Zn had 4 Se at 2.46 Å, and lies 0.5 Å off the site. At a charge of +1, with three unpaired electrons and 49% of the atoms' spin on one Pd, it has 4 Se at 2.50 Å, where Zn had 4 Se at 2.46 Å. At a charge of −2, it has 3 Se at 2.45 to 2.85 Å, where Zn had 4 Se at 2.46 Å (of which 1 Se is now 3.17 Å away), and lies 1.0 Å off the site.", "These energies put the crystal 29 meV per atom above its competing phases of other formulas, which is within the functional's error, so it is taken as level with them, which narrows the chemical potentials' range or fixes them.", "At a charge of −1 the defect can capture a hole from the valence-band top, which frees 1.69 eV. The atoms then move, by 3.1 amu^½ Å in mass-weighted distance, and give 0.30 eV to phonons, so the emission peaks at 1.38 eV. Of that relaxation, 0.12 eV is the correction for the cell's size, mostly for the ions' polarisation beyond it. The motion and its forces are only those within the cell. By the forces that set off that motion, the phonons' mean energy is 26 meV, and so the Huang–Rhys factor is 12. That makes the band 0.21 eV wide at half its height in the cold, and 0.31 eV at 300 K. The two states' parabolas cross 1.6 eV up, which is the classical barrier to capture without light. Any error in HSE06's gap passes into these energies. Stiff modes rule the phonons' mean energy, so the Huang–Rhys factor is a lower bound. This isn't the light of a transition within Pd's own d or f shells, which wasn't calculated. In our tests of an earlier version of this method in GaN, emission peaks were 0.15 to 0.9 eV too low, or 4 to 26% of its gap.", "Where Pd has a partly filled d or f shell, its levels are less sure, since r²SCAN misplaces such a shell. That near the conduction-band bottom, and at so high a charge, (−1/−2) may not lie in the gap at all, given the error of the correction for the cell's size.", "These numbers aren't settled, and are only for information. With the Fermi level at the valence-band top, the formation energy came out at 2.67 eV at a charge of +4.", "The size correction reaches 2.0 eV in the first supercell, so the energy at a charge of +3 is less sure. HSE06 often makes so wide a gap too narrow, by a few tenths of an eV or, in the widest, by over 2 eV, so levels may lie further from one edge or both than is given, and one just inside the true gap may be missed. The edges' error also passes into the formation energies of charged states, and of those with a shallow or localised carrier.", "The chemical potentials rest on energies at 0 K in r²SCAN+rVV10, by our DFT code, of the elements, the host and any competing phases, each relaxed within its symmetry and searched for lower magnetic states in small cells. Those phases were picked from lists of known and predicted crystals by earlier calculations and learned potentials' estimates, so one may have been missed. Unmeasured cells that seem to be only the host with a little of the guest weren't counted.", "The formation energy depends only on the difference between the two chemical potentials, and other pairs may give the same."], "on HSE06": ["Our DFT code then relaxed the perfect cell and seven of the defect's structures in HSE06, on the same lattice but without dispersion forces. The perfect cell's atoms moved by up to 0.01 Å, which gained 0.00 eV, and the defect's structures were given the same moves beforehand. The valence-band top and the gap of 2.94 eV are HSE06's by our DFT code for the crystal's own cell, whose atoms were relaxed likewise, but on a k-mesh and with its symmetry kept. That hardly changed the gap.", "At each structure's end our DFT code searched for a lower electronic state, with the net spin free. The atoms were held in that search, so it can miss a state that is lower only once they have moved. For the states that count it found none more than 0.03 eV lower.", "With r²SCAN+rVV10, VASP also relaxed the states that are stable or nearly so in a larger supercell, of 96 atoms whose images lie 14.2 Å apart, and corrected them likewise. That changed their energies by −0.08 eV at +2, +0.05 eV at +1, +0.01 eV at 0, −0.05 eV at −1 and −0.08 eV at −2. HSE06 wasn't run in that cell, and its energies at those charges are given the same changes. Any other charge takes the change of the nearest one that was repeated.", "As the Fermi level rises through the gap, the defect's charge goes from +1 to 0, then −1, then −2. (+1/0) lies 0.43 eV above the valence-band top and 2.51 eV below the conduction-band bottom. (0/−1) lies 1.55 eV above the valence-band top and 1.39 eV below the conduction-band bottom. (−1/−2) lies 2.90 eV above the valence-band top and 0.05 eV below the conduction-band bottom.", "Counting from the valence-band top, the study from r²SCAN+rVV10's energies, in the same gap, has (+1/0) at 0.62 eV; (0/−1) at 1.69 eV; (−1/−2) at 2.76 eV.", "At a charge of 0, with two unpaired electrons and 51% of the atoms' spin on one Pd, it has 4 Se at 2.49 to 2.53 Å, where Zn had 4 Se at 2.47 Å, and lies 0.3 Å off the site. At a charge of +1, with three unpaired electrons and 39% of the atoms' spin on one Pd, it has 4 Se at 2.47 Å, where Zn had 4 Se at 2.47 Å. At a charge of −1, with one unpaired electron and 64% of the atoms' spin on one Pd, it has 4 Se at 2.47 to 2.72 Å, where Zn had 4 Se at 2.47 Å, and lies 0.5 Å off the site. At a charge of −2, it has 3 Se at 2.43 to 2.87 Å, where Zn had 4 Se at 2.47 Å (of which 1 Se is now 3.19 Å away), and lies 1.1 Å off the site.", "The defect's own relaxation in HSE06 gained 0.06 eV at +4, 0.05 eV at +3, 0.03 eV at +2, 0.01 eV at +1, 0.01 eV at 0, 0.01 eV at −1 and 0.01 eV at −2.", "At a charge of −1 the defect can capture a hole from the valence-band top, which frees 1.55 eV. The atoms then move, by 3.0 amu^½ Å in mass-weighted distance, and give 0.34 eV to phonons, so the emission peaks at 1.22 eV. Of that relaxation, 0.12 eV is the correction for the cell's size, mostly for the ions' polarisation beyond it. The motion and its forces are only those within the cell. By the forces that set off that motion, the phonons' mean energy is 27 meV, and so the Huang–Rhys factor is 12. That makes the band 0.23 eV wide at half its height in the cold, and 0.32 eV at 300 K. The two states' parabolas cross 1.1 eV up, which is the classical barrier to capture without light. Any error in HSE06's gap passes into these energies. Stiff modes rule the phonons' mean energy, so the Huang–Rhys factor is a lower bound. This isn't the light of a transition within Pd's own d or f shells, which wasn't calculated. This hybrid's light, as it's calculated here, wasn't checked against measurement.", "Where Pd has a partly filled d or f shell, its levels are less sure, since its starting structures and spins come from semilocal functionals, and a hybrid too can misplace such a shell. That near the conduction-band bottom, and at so high a charge, (−1/−2) may not lie in the gap at all, given the error of the correction for the cell's size.", "HSE06 often makes so wide a gap too narrow, by a few tenths of an eV or, in the widest, by over 2 eV, so levels may lie further from one edge or both than is given, and one just inside the true gap may be missed.", "The search can miss holes that are trapped on separate anions, and the hybrid was given a further start for them only where its notes say so, on one choice of atoms. So a state with several holes may lie lower than any here, by some tenths of an eV or more, which would move or add levels on the valence band's side."], "on DD-RSH-CAM": ["Our DFT code then relaxed the perfect cell and seven of the defect's structures in DD-RSH-CAM, on the same lattice but without dispersion forces. The perfect cell's atoms moved by up to 0.02 Å, which gained 0.04 eV, and the defect's structures were given the same moves beforehand. The valence-band top and the gap of 3.75 eV are DD-RSH-CAM's by our DFT code for the crystal's own cell, whose atoms were relaxed likewise, but on a k-mesh and with its symmetry kept. That widened the gap by 0.01 eV. DD-RSH-CAM's share of exact exchange falls from 100% at short range to 19% at long range, which is the inverse of the crystal's electronic permittivity, and is half way between at 0.4 Å.", "At each structure's end our DFT code searched for a lower electronic state, with the net spin free. The atoms were held in that search, so it can miss a state that is lower only once they have moved. For the states that count it found none more than 0.03 eV lower.", "With r²SCAN+rVV10, VASP also relaxed the states that are stable or nearly so in a larger supercell, of 96 atoms whose images lie 14.2 Å apart, and corrected them likewise. That changed their energies by −0.08 eV at +2, +0.05 eV at +1, +0.01 eV at 0, −0.05 eV at −1 and −0.08 eV at −2. DD-RSH-CAM wasn't run in that cell, and its energies at those charges are given the same changes. Any other charge takes the change of the nearest one that was repeated.", "As the Fermi level rises through the gap, the defect's charge goes from +1 to 0, then −1, then −2. (+1/0) lies 0.62 eV above the valence-band top and 3.13 eV below the conduction-band bottom. (0/−1) lies 1.91 eV above the valence-band top and 1.84 eV below the conduction-band bottom. (−1/−2) lies 3.65 eV above the valence-band top and 0.10 eV below the conduction-band bottom.", "Counting from the valence-band top, the study from r²SCAN+rVV10's energies, in HSE06's gap of 2.9 eV, has (+1/0) at 0.62 eV; (0/−1) at 1.69 eV; (−1/−2) at 2.76 eV. That puts (+1/0) 2.32 eV, (0/−1) 1.26 eV and (−1/−2) 0.19 eV below HSE06's conduction-band bottom.", "At a charge of 0, with two unpaired electrons and 59% of the atoms' spin on one Pd, it has 4 Se at 2.52 Å, where Zn had 4 Se at 2.47 Å. At a charge of +1, with three unpaired electrons and 42% of the atoms' spin on one Pd, it has 4 Se at 2.46 Å, where Zn had 4 Se at 2.47 Å. At a charge of −1, with one unpaired electron and 77% of the atoms' spin on one Pd, it has 4 Se at 2.50 to 2.73 Å, where Zn had 4 Se at 2.47 Å, and lies 0.5 Å off the site. At a charge of −2, it has 3 Se at 2.42 to 2.88 Å, where Zn had 4 Se at 2.47 Å (of which 1 Se is now 3.20 Å away), and lies 1.1 Å off the site.", "The defect's own relaxation in DD-RSH-CAM gained 0.13 eV at +4, 0.11 eV at +3, 0.07 eV at +2, 0.02 eV at +1, 0.01 eV at 0, 0.02 eV at −1 and 0.02 eV at −2.", "At a charge of −1 the defect can capture a hole from the valence-band top, which frees 1.91 eV. The atoms then move, by 2.8 amu^½ Å in mass-weighted distance, and give 0.36 eV to phonons, so the emission peaks at 1.55 eV. Of that relaxation, 0.13 eV is the correction for the cell's size, mostly for the ions' polarisation beyond it. The motion and its forces are only those within the cell. By the forces that set off that motion, the phonons' mean energy is 28 meV, and so the Huang–Rhys factor is 13. That makes the band 0.24 eV wide at half its height in the cold, and 0.34 eV at 300 K. The two states' parabolas cross 1.6 eV up, which is the classical barrier to capture without light. Any error in DD-RSH-CAM's gap passes into these energies. Stiff modes rule the phonons' mean energy, so the Huang–Rhys factor is a lower bound. This isn't the light of a transition within Pd's own d or f shells, which wasn't calculated. This hybrid's light, as it's calculated here, wasn't checked against measurement.", "Where Pd has a partly filled d or f shell, its levels are less sure, since its starting structures and spins come from semilocal functionals, and a hybrid too can misplace such a shell. That near the conduction-band bottom, and at so high a charge, (−1/−2) may not lie in the gap at all, given the error of the correction for the cell's size.", "The search can miss holes that are trapped on separate anions, and the hybrid was given a further start for them only where its notes say so, on one choice of atoms. So a state with several holes may lie lower than any here, by some tenths of an eV or more, which would move or add levels on the valence band's side."]}, "run_times": ["HSE06 single point, with a search for lower states, in our DFT code, 2 runs (48 atoms): 156 to 365 s each on 8 vCPUs (AMD EPYC).", "HSE06 relaxation, with a search for lower states, in our DFT code, 8 runs (48 atoms): 118 to 2,491 s each on 8 vCPUs (AMD EPYC, Intel Xeon).", "HSE06 band edges of the host in our DFT code, 2 runs (4 atoms): 14 to 16 s each on 16 vCPUs (Intel Xeon).", "HSE06 relaxation of the host's own cell in our DFT code (4 atoms): 27 s on 8 vCPUs (Intel Xeon).", "DD-RSH-CAM single point, with a search for lower states, in our DFT code, 2 runs (48 atoms): 290 to 515 s each on 8 vCPUs (AMD EPYC).", "DD-RSH-CAM relaxation, with a search for lower states, in our DFT code, 8 runs (48 atoms): 184 to 3,101 s each on 8 vCPUs (AMD EPYC, Intel Xeon).", "DD-RSH-CAM band edges of the host in our DFT code, 2 runs (4 atoms): 7 to 30 s each on 16 vCPUs (AMD EPYC, Intel Xeon).", "DD-RSH-CAM relaxation of the host's own cell in our DFT code (4 atoms): 16 s on 8 vCPUs (Intel Xeon).", "HSE06 single point of a reference in our DFT code, 2 runs (1 to 2 atoms): 12 to 20 s each on 8 vCPUs (AMD EPYC).", "r²SCAN+rVV10 single point, with a search for lower states, in our DFT code, 5 runs (48 atoms): 41 to 121 s each on 8 vCPUs (AMD EPYC).", "r²SCAN+rVV10 single point of a reference in our DFT code, 2 runs (1 to 2 atoms): 4 s each on 8 vCPUs (AMD EPYC).", "G₀W₀ of the host in our DFT code (4 atoms): 22 s on 16 vCPUs (Intel Xeon).", "G₀W₀ of a doped supercell in our DFT code (48 atoms): 153 s on 16 vCPUs (AMD EPYC)."]}